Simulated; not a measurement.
{"what": "The least recoil energy that knocks Mo off a surface, as in sputtering and in the ion step of plasma atomic layer etching", "surface": "bare Mo(100), then modified (added N: 6 in the cell, or 7.6 per nm²)", "kick": "It's given to the Mo atom, along the outward normal.", "series": "Other records change the material, its ending, the modifier, its coverage, the kicked atoms or the angle.", "method": "Born–Oppenheimer molecular dynamics in plane-wave PAW DFT, with r²SCAN in VASP, a cutoff of 400 eV and no dipole correction. It has a shifted 2×2 mesh, Gaussian smearing of 0.2 eV, whose free energy it follows, and the PAW files Mo and N.", "search": "The kicked atoms are given one common velocity, and the rest start still, at 0 K. Velocity Verlet moves them on VASP's forces, with no thermostat and a time step that keeps each move under about 0.1 Å. As bonds stretch, the electrons are solved again from spin-polarised starts, and a lower state is taken. A trial near the threshold then goes back to about where that state became the lower. The energy that it still gains is added to the outward motion of the kicked atoms and their ligands. A trial ends once the leading atom has turned back, or has come clear, with whatever it carries, by 2.5 Å more than the covalent radii's sum and at least 4 Å, or by 0.8 Å less once it's over the whole slab and pulled by under 0.2 eV/Å. One that does neither in 1.6 ps or 700 steps, or that nears the slab's next image, counts as not leaving. One that is clear counts as leaving if it has energy to spare. That is its kinetic energy along the normal, less the binding that remains and the numerical drift of the total energy, of which a hot molecule, or one with atoms that weren't kicked, is charged only its rise's share. The binding comes from the slab and the fragment calculated apart, each neutral and as it stands. Kicks are tried until one that takes it off and one that doesn't lie within 6%. That assumes that a stronger kick never does less, which can fail where the atom runs into others or can take them with it. Where that seemed likely, a weaker kick was tried too.", "limits": "This is one site and one direction, and counts only the first flight. What leaves is taken to be neutral, and the electrons stay in their lowest state that was found. Their total spin is free to change, which a real flight may be too quick for, and would then cost more. There are no vibrations, which would spread the threshold, and no spin–orbit coupling, which would lower it for a heavy open-shell atom. It isn't the ion energy at which sputtering begins, since an ion passes on only part of its energy, and that has to be turned outwards.", "check_against_measurements": "Three thresholds in r²SCAN were checked against electron-beam damage. A threshold's largest part is the energy to free an atom, which was checked by 24 elements' cohesive energies, without zero-point or spin–orbit terms. In r²SCAN those are a mean of 0.36 eV (6%) off, and the differences between elements 0.51 eV (25%), of which 94% have the right sign. The three thresholds meet the marks that were set beforehand, but those differences miss theirs, of 20%, so a comparison between elemental solids is rough. Mo's own cohesive energy is 5.70 eV, 16.5% under the measured one (Kittel, 2005). Its bonds to other elements weren't checked.", "slab": "Mo₅₆N₆, over 79 Å². The slab was cut from the bulk crystal, with 7 atomic layers. The lowest 2 are held at the bulk's places. The modified layer is the lowest, in r²SCAN+rVV10 in our DFT code, of those that learned potentials proposed after 7,463 trial structures. A plasma leaves a layer that is less ordered, and often thicker. Its lattice is r²SCAN+rVV10's, from our DFT code. Its free atoms were relaxed in r²SCAN in VASP, to a largest force of 0.03 eV/Å.", "threshold_in_r²SCAN": {"eV": 7.65, "between_eV": [7.574, 7.991], "found": "where the spare energy vanishes, by interpolation", "the_Mo_leaves_just_above_it_as": "Mo", "ratio_to_the_frozen_removal_energy": 1.02}, "the_kicked_atoms": {"about": "In r²SCAN, before the kick. Bonds are judged by distance, up to 1.25 times the covalent radii's sum, but none is counted between a compound's cations, and only one for an H on a non-metal. Bader's charges scatter by about 0.1 e between like atoms.", "kicked_mass_Da": 96.0, "depth_of_the_Mo_under_the_highest_atom_Å": 0.35, "bonds_to_the_rest_Å": {"Mo–Mo": [2.6, 2.75, 2.87, 2.95, 3.11, 3.18, 3.22, 3.32, 3.37], "Mo–N": [2.06, 2.08, 2.17, 2.77]}, "Bader_charges_e": {"the_kicked_Mo": 1.02, "mean_of_the_atoms_that_hold_it": {"Mo": 0.44, "N": -1.29}}}, "frozen_removal_energy": {"about": "The energy to take the kicked atoms far away with every atom frozen, theirs and the slab's, as single points on the r²SCAN structure. The slab and the free atoms are each neutral, and each the lowest that a few starting spins led to. The other methods start from r²SCAN's electronic states, and only rVV10 has long-range dispersion. Nothing relaxes, so it's more than a desorption energy.", "eV": {"r²SCAN": 7.53, "r²SCAN+rVV10": 7.93, "PBEsol": 9.23, "RPBE": 7.12}, "the_methods": "agree that it costs energy", "spread_eV": 2.12, "spread_%_of_r²SCAN's": 28.2, "moments_in_r²SCAN_μB": {"free Mo": 6, "the slab that is left": 0.0}}, "trials_in_r²SCAN": [{"kick_eV": 7.574, "outcome": "Mo comes clear, but would fall back", "after_fs": 333, "steps_calculated": 124, "highest_rise_Å": 4.29, "kinetic_energy_along_the_normal_eV": 0.06, "binding_that_remains_eV": 0.17, "spare_eV": -0.09, "gained_by_changes_of_spin_state_eV": 0.01, "drift_of_the_total_energy_%_of_the_kick": -0.3}, {"kick_eV": 7.991, "outcome": "Mo leaves", "after_fs": 217, "steps_calculated": 83, "highest_rise_Å": 4.22, "kinetic_energy_along_the_normal_eV": 0.56, "binding_that_remains_eV": 0.14, "spare_eV": 0.43, "gained_by_changes_of_spin_state_eV": 0.01, "drift_of_the_total_energy_%_of_the_kick": -0.1}, {"kick_eV": 10.84, "outcome": "Mo leaves", "after_fs": 125, "steps_calculated": 53, "highest_rise_Å": 4.16, "kinetic_energy_along_the_normal_eV": 3.52, "binding_that_remains_eV": 0.14, "spare_eV": 3.45, "gained_by_changes_of_spin_state_eV": 0.02, "drift_of_the_total_energy_%_of_the_kick": -0.6}], "the_slowest_flight_that_left": {"about": "In r²SCAN, after the kick of 7.991 eV. The rise, the kinetic energy and the pull are along the normal, for the centre of mass of the kicked atoms with any ligands that hung on them, less any that have broken away. Their moment is that within the PAW spheres, which hold only part of it.", "columns": ["fs", "rise_Å", "kinetic_energy_eV", "the_cell's_potential_energy_eV", "pull_back_eV_per_Å", "moment_μB"], "rows": [[14.45, 0.56, 6.96, 1.0, 2.59, 1.64], [26.89, 1.01, 5.83, 2.1, 2.81, 2.68], [43.38, 1.53, 4.08, 3.72, 3.76, 3.35], [63.03, 2.03, 2.44, 5.01, 2.53, 4.02], [88.29, 2.52, 1.58, 5.55, 1.13, 4.37], [119.17, 3.02, 1.08, 6.1, 0.89, 4.45], [155.66, 3.52, 0.78, 6.28, 0.43, 4.53], [197.76, 4.01, 0.61, 6.5, 0.24, 4.55]], "hardest_pull_eV_per_Å": 3.76, "at_a_rise_of_Å": 1.53, "as_Mo_comes_clear": {"angle_from_the_normal_deg": 35, "kinetic_energy_of_its_sideways_motion_eV": 0.27, "kinetic_energy_of_the_slab_eV": 0.64, "largest_move_of_an_atom_of_the_slab_Å": 0.65}}, "least_energy_of_a_particle_that_could_give_the_kick": {"about": "By the kinematics of one elastic head-on collision, from the r²SCAN threshold. They hold only for one direct hit from behind the atom, as by an electron that has crossed a thin foil, and aren't thresholds for a plasma's ions.", "an_ion_eV": {"He": 49.7, "Ne": 13.3, "Ar": 9.21, "Kr": 7.68, "Xe": 7.84}, "an_electron_keV": 265.0}, "tests_of_the_method": {"The frozen removal energy in r²SCAN on a shifted 4×4 mesh": {"eV": 7.62, "difference_eV": 0.1, "difference_%": 1.3}}, "structure": {"about": "In Å, with atoms counted from 0.", "cell": [[8.893, 0.0, 0.0], [0.0, 8.893, 0.0], [0.0, 0.0, 23.9]], "symbols": ["Mo", "Mo", "Mo", "Mo", "Mo", "Mo", "Mo", "Mo", "Mo", "Mo", "Mo", "Mo", "Mo", "Mo", "Mo", "Mo", "Mo", "Mo", "Mo", "Mo", "Mo", "Mo", "Mo", "Mo", "Mo", "Mo", "Mo", "Mo", "Mo", "Mo", "Mo", "Mo", "Mo", "Mo", "Mo", "Mo", "Mo", "Mo", "Mo", "Mo", "Mo", "Mo", "Mo", "Mo", "Mo", "Mo", "Mo", "Mo", "Mo", "Mo", "Mo", "Mo", "Mo", "Mo", "Mo", "Mo", "N", "N", "N", "N", "N", "N"], "positions": [[0.0, 2.223, 2.0], [2.223, 4.446, 2.0], [0.0, 6.67, 2.0], [2.223, 0.0, 2.0], [4.446, 2.223, 2.0], [6.67, 4.446, 2.0], [4.446, 6.67, 2.0], [6.67, 0.0, 2.0], [0.0, 0.0, 3.572], [2.223, 2.223, 3.572], [0.0, 4.446, 3.572], [2.223, 6.67, 3.572], [4.446, 0.0, 3.572], [6.67, 2.223, 3.572], [4.446, 4.446, 3.572], [6.67, 6.67, 3.572], [-0.006, 6.664, 5.131], [2.223, -0.01, 5.142], [0.006, 2.222, 5.131], [2.228, 4.449, 5.137], [4.447, 6.669, 5.132], [6.667, 0.003, 5.132], [4.44, 2.218, 5.139], [6.662, 4.438, 5.133], [0.006, 4.451, 6.694], [2.227, 6.678, 6.698], [0.0, 0.008, 6.707], [2.226, 2.225, 6.697], [4.445, 4.451, 6.707], [6.665, 6.679, 6.683], [4.439, -0.001, 6.718], [6.663, 2.224, 6.686], [-0.017, 2.202, 8.266], [2.246, 4.413, 8.281], [0.011, 6.678, 8.256], [2.258, 0.019, 8.299], [4.478, 2.22, 8.278], [6.66, 4.462, 8.259], [4.422, 6.669, 8.273], [6.635, -0.023, 8.276], [-0.038, 0.041, 9.817], [2.218, 2.227, 9.785], [0.0, 4.455, 9.777], [2.205, 6.667, 9.793], [4.425, -0.004, 9.918], [6.68, 2.237, 9.777], [4.479, 4.451, 9.878], [6.697, 6.686, 9.752], [-0.188, 6.553, 11.468], [1.943, -0.392, 11.521], [0.333, 2.393, 11.565], [2.202, 4.572, 11.481], [4.607, 6.666, 11.424], [6.729, 0.128, 11.469], [4.399, 2.312, 11.433], [6.651, 4.258, 11.439], [6.65, 6.796, 11.861], [6.481, 2.226, 11.882], [2.535, -2.293, 11.919], [0.032, 0.367, 11.897], [0.023, 4.514, 11.88], [2.373, 2.411, 11.884]], "held_atoms": [0, 1, 2, 3, 4, 5, 6, 7, 8, 9, 10, 11, 12, 13, 14, 15], "kicked_atoms": [50], "direction_of_the_kick": [0, 0, 1], "moves_of_over_0.2_Å_by_the_end_of_the_trial_at_7.991_eV": {"Mo 48": [-0.1, 0.21, 0.11], "Mo 49": [0.14, 0.48, 0.02], "Mo 50": [1.11, -0.16, 4.22], "Mo 51": [-0.23, -0.13, 0.08], "Mo 52": [-0.17, -0.01, 0.11], "N 59": [0.12, -0.63, 0.08], "N 60": [-0.09, 0.2, -0.07], "N 61": [-0.03, -0.18, -0.11]}}, "run_times": ["r²SCAN relaxation in VASP (62 atoms): 1,108 s on 32 vCPUs (AMD EPYC).", "single point in VASP (r²SCAN), 7 runs (61 to 62 atoms): 149 to 1,057 s each on 32 vCPUs (AMD EPYC, Intel Xeon).", "single points of a free atom or molecule in VASP, in several spin states (r²SCAN) (1 atoms): 260 s on 16 vCPUs (AMD EPYC).", "a leg of a r²SCAN trajectory in VASP, 14 runs (62 atoms): 2,185 to 9,276 s each on 32 vCPUs (AMD EPYC, Intel Xeon).", "single points in VASP (r²SCAN, r²SCAN+rVV10, PBEsol, RPBE), 2 runs (61 to 62 atoms): 263 to 549 s each on 32 vCPUs (AMD EPYC, Intel Xeon).", "single points of a free atom or molecule in VASP, in several spin states (r²SCAN, r²SCAN+rVV10, PBEsol, RPBE) (1 atoms): 277 s on 16 vCPUs (AMD EPYC).", "r²SCAN single point in VASP, with Bader's charges by critic2 (62 atoms): 196 s on 32 vCPUs (AMD EPYC)."]}